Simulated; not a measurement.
{"formula": "CsPaV2O7", "space_group": "P4/mmm", "property": "band gap", "method": {"name": "HSE06, without phonons or spin–orbit coupling, but for the values that name the coupling", "program": "dft", "known_error": "In our tests on seven magnetic oxides of Ti or V, HSE06's gap was 0.9 to 2.2 eV wider than the measured one."}, "notes": ["Whether the gap is direct is judged in the zone of the magnetic cell, which is twice as large as the crystal's primitive cell and folds its bands.", "HSE06 can hold up moments and open a false gap in a compound that is really a metal, as many with one d electron or a mixed valence are.", "That is with the moments along c, and is only an estimate, since a magnet's band edges may be other states in the two methods.", "The remaining notes are on the crystal's structure and ground state.", "Few compounds of Pa have been made, so a missing competing phase is likelier than usual.", "r²SCAN can choose the wrong magnetic order, or give one to a crystal that really has none."], "values": {"band_gap_eV": 2.19, "gap_type": "direct", "least_direct_gap_eV": 2.19, "band_gap_with_spin_orbit_eV": 2.09, "sizes_of_the_largest_moments_within_atomic_spheres_μB": {"V": 0.69}}, "structure": {"cell": {"a": 3.754, "c": 10.808}, "sites": [["Cs", "1a", 0, 0, 0], ["Pa", "1b", 0, 0, 0.5], ["V", "2h", 0.5, 0.5, 0.3053], ["O", "1d", 0.5, 0.5, 0.5], ["O", "2h", 0.5, 0.5, 0.1535], ["O", "4i", 0, 0.5, 0.3558]], "relaxed_in": "r²SCAN", "starting_structure": "a calculated one from the Alexandria database"}, "ground_state": {"method": "r²SCAN", "program": "dft", "energy_above_hull_meV_per_atom": 89, "band_gap_eV": 0.47, "band_gap_with_spin_orbit_eV": 0.37, "magnetic_order": "antiferromagnetic"}, "notes_on_the_results": {"notes": ["The gap with spin–orbit coupling is HSE06's, less the 0.10 eV that the coupling takes from the gap in r²SCAN on this structure.", "The coupling changes the ground state's gap by at most a third, and on average narrows its direct gaps by under a third of the least one, so the bands are taken not to be inverted by it."]}, "run_times": {"this_property": ["HSE06 single point with band energies (22 atoms, 25 k-points, bands at 5 k-points, spin-polarised): 4.0 min on 16 vCPUs (Intel Xeon)."]}}